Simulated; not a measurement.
{"formula": "Ba3Sb2S7", "space_group": "C2/c", "property": "lattice thermal conductivity", "of": {"temperature_K": 300}, "method": {"name": "the phonons' Boltzmann equation with three-phonon, four-phonon and isotope scattering, and wave-like tunnelling between branches, on forces from r²SCAN+rVV10", "program": "The DFT code, phono3py 4.13 and FourPhonon 1.3, with our own scripts for the force constants", "known_error": "In our test of r²SCAN near 300 K on 44 crystals that are bonded in three dimensions, it lay typically 13% above single crystals' measured values and 50% above polycrystals', and one in ten was off by a factor of 2."}, "notes": ["The crystal is taken as perfectly ordered, and any mixing of its elements on one kind of site, as in a solid solution, would usually lower the conductivity, and greatly if their masses differ widely.", "The conductivity is a mean over directions, for the perfect lattice as it is at 0 K, whether or not that survives to this temperature.", "The force constants were fitted to the forces in 70 randomly displaced supercells, with Born charges found by perturbation theory with r²SCAN.", "The strongest bonds set the cubic forces' share, which says little of a loosely held atom.", "The carriers' medians are weighted by the heat that each mode carries, and that of the free path needn't be the product of the other two. These medians follow whichever modes still carry the heat, so more scattering can raise them.", "Branches are counted from the lowest at each wavevector.", "The phonons' mesh has 90 wavevectors, and a listed mode's share of the heat is that of all its equivalent wavevectors together. The modes nearest Γ also stand for the longer waves that the mesh misses, so their shares, and those of the lowest frequencies, depend on the mesh.", "Tunnelling between branches is in the conductivity, and is left out of the shares of the heat and of the medians.", "An element's sites are numbered in the order in which the structure lists them.", "Wavevectors q are in the reciprocal axes of the conventional cell.", "The values leave out spin–orbit coupling.", "The remaining notes are on the crystal's structure and ground state.", "The gap in r²SCAN+rVV10 is typically 20 to 30% too narrow, by our tests."], "values": {"conductivity_W_per_m_K": 1.1, "conductivity_by_axis_W_per_m_K": {"a": 1.1, "b": 1.1, "c": 1.1}, "principal_conductivities_W_per_m_K": [1.0, 1.1, 1.2], "isotopically_pure_conductivity_W_per_m_K": 1.1, "conductivity_in_100_nm_grains_W_per_m_K": 0.79, "conductivity_by_axis_within_one_100_nm_grain_W_per_m_K": {"a": 0.77, "b": 0.77, "c": 0.83}, "frequency_below_which_heat_is_carried_in_100_nm_grains_cm-1": {"50%": 30, "90%": 75}, "percent_of_heat_by_the_lowest_three_branches_in_100_nm_grains": 66, "lattice_thermal_diffusivity_mm2_per_s": 0.82, "isochoric_heat_capacity_MJ_per_m3_K": 1.34, "heat_carriers": {"median_free_path_nm": 40, "median_speed_km_per_s": 1.8, "median_lifetime_ps": 16, "percent_of_heat_capacity_that_carries_half_the_heat": 0.45}, "frequency_below_which_heat_is_carried_cm-1": {"50%": 27, "90%": 54}, "percent_of_heat_by_frequency_cm-1": {"0 to 10": 3, "10 to 20": 22, "20 to 30": 35, "30 to 40": 22, "40 to 50": 6, "50 to 60": 3, "60 to 70": 1, "70 to 80": 1, "80 to 90": 1, "90 to 100": 1, "over 100": 4}, "percent_of_heat_by_branch": {"1": 29, "2": 27, "3": 19, "4": 6, "5": 4, "6": 1, "7 to 144": 14}, "modes_that_carry_the_most_heat": [{"branch": 3, "at": "q = (1/3, 0, 0)", "equivalent_wavevectors": 2, "frequency_cm-1": 23, "speed_km_per_s": 3.4, "lifetime_ps": 27, "percent_of_heat": 3.8}, {"branch": 1, "at": "q = (1/3, 1/5, 0)", "equivalent_wavevectors": 4, "frequency_cm-1": 17, "speed_km_per_s": 2.0, "lifetime_ps": 46, "percent_of_heat": 3.7}, {"branch": 1, "at": "q = (0, 1/5, 0)", "equivalent_wavevectors": 2, "frequency_cm-1": 10, "speed_km_per_s": 1.8, "lifetime_ps": 110, "percent_of_heat": 3.4}, {"branch": 2, "at": "q = (1/3, 0, 0)", "equivalent_wavevectors": 2, "frequency_cm-1": 13, "speed_km_per_s": 2.1, "lifetime_ps": 64, "percent_of_heat": 3.4}, {"branch": 2, "at": "q = (0, 1/5, 0)", "equivalent_wavevectors": 2, "frequency_cm-1": 10, "speed_km_per_s": 1.9, "lifetime_ps": 98, "percent_of_heat": 3.3}, {"branch": 3, "at": "q = (1/3, 1/5, 0)", "equivalent_wavevectors": 4, "frequency_cm-1": 29, "speed_km_per_s": 3.1, "lifetime_ps": 16, "percent_of_heat": 3.2}, {"branch": 3, "at": "q = (1/3, 1/5, −1/3)", "equivalent_wavevectors": 4, "frequency_cm-1": 34, "speed_km_per_s": 2.8, "lifetime_ps": 15, "percent_of_heat": 3.0}, {"branch": 3, "at": "q = (0, 1/5, 0)", "equivalent_wavevectors": 2, "frequency_cm-1": 21, "speed_km_per_s": 3.7, "lifetime_ps": 22, "percent_of_heat": 2.9}], "heat_capacity_weighted_anharmonic_linewidth_percent_of_frequency": 2.7, "cubic_forces_at_classical_thermal_displacements_percent_of_harmonic": 21, "four_phonon_percent_of_heat_carrying_phonons_scattering": 5, "tunnelling_percent_of_conductivity": 17}, "structure": {"cell": {"a": 18.337, "b": 12.249, "c": 13.159, "beta": 110.14}, "sites": [["Ba", "8f", 0.0982, 0.0038, 0.1727], ["Ba", "8f", 0.1061, 0.4988, 0.1766], ["Ba", "8f", 0.131, 0.2551, 0.4428], ["Sb", "8f", 0.0836, 0.2769, 0.9079], ["Sb", "8f", 0.2304, 0.0283, 0.9897], ["S", "8f", 0.0523, 0.251, 0.6278], ["S", "8f", 0.0542, 0.2539, 0.1804], ["S", "8f", 0.0791, 0.4796, 0.9122], ["S", "8f", 0.0856, 0.0083, 0.9153], ["S", "8f", 0.1418, 0.2517, 0.1137], ["S", "8f", 0.2458, 0.1013, 0.6349], ["S", "8f", 0.2476, 0.1033, 0.362]], "relaxed_in": "r²SCAN+rVV10", "starting_structure": "a calculated one from the Materials Project"}, "ground_state": {"method": "r²SCAN+rVV10", "program": "dft", "energy_above_hull_meV_per_atom": 0, "magnetic_order": "none"}, "notes_on_the_results": {"notes": ["The direction of the lowest principal value lies 26° from a.", "The conductivity would be 5% higher without four-phonon scattering, and unchanged in the relaxation-time approximation.", "Our own correction for the longest sound waves, which phono3py's mesh samples poorly, gives 18% of the conductivity.", "The grains' walls are taken to scatter every phonon. The conductivity in grains includes 0.19 W/(m K) of tunnelling, which was calculated again with the walls' scattering added to the modes' widths. The values by axis within one grain include tunnelling.", "Tunnelling isn't calculated again for the mean values without four-phonon scattering and with one isotope of each element, but is held at 0.19 W/(m K).", "By the fitted force constants, the lowest optical mode at Γ is 36 cm⁻¹, moving the atoms mostly along b, with 51% of its kinetic energy on Ba (22% on Ba1 and 20% on Ba2), 26% on Sb (15% on Sb1 and 11% on Sb2) and 23% on S; and the lowest mode of the waves that double the cell, at q = (0, 0, 1/2), is 24 cm⁻¹, moving the atoms mostly along b, with 47% of its kinetic energy on Ba (17% on Ba2 and 17% on Ba1), 28% on Sb (15% on Sb1 and 13% on Sb2) and 24% on S. Under 40 cm⁻¹ the fit can be off by tens of cm⁻¹, and can hide a weak instability. A mode can be low because its atoms are heavy, so these shares needn't show which atom is held most loosely.", "A separate calculation of its harmonic spectrum, by frozen waves, found no imaginary mode at its own wavevectors."]}, "run_times": {"this_property": ["Drawing of randomly displaced supercells: 7 s on 4 vCPUs (Intel Xeon).", "r²SCAN+rVV10 single point, 74 runs: from 33 s (192 atoms, 1 k-point) to 4.6 min (144 atoms, 2 k-points) on 16 vCPUs (Intel Xeon), summing to 2.0 h.", "r²SCAN DFPT permittivity and Born charges with their ground state (48 atoms, 16 k-points, further k-points of its own for the field's response): 1.9 min on 16 vCPUs (AMD EPYC).", "phono3py and FourPhonon, phonon Boltzmann transport with three-phonon scattering and randomly sampled four-phonon processes, after a fit of force constants to given forces (48 atoms, 90 three-phonon q-points): 22 min on 16 vCPUs (AMD EPYC).", "Together these used 38 vCPU-hours."]}}